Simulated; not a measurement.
{"formula": "Sc2Pd3Au2", "space_group": "C2/m", "property": "Bader charges", "method": {"name": "r²SCAN, with Bader's analysis of the density", "program": "our DFT code", "known_error": "In our tests on over 100 crystals, our DFT code's and VASP's mean charges of an element differed by 0.01 e in the median, and by about 0.3 e at most, in perchlorates, where our DFT code's match a calculation with all the electrons."}, "notes": ["A Bader charge is not an oxidation state: in a salt it's usually smaller, and in an alloy it also counts how the atoms share the space.", "Our own script averages the atoms' charges, and gives any maximum of the density on a bond between two like atoms of a non-metal or metalloid to those atoms.", "Electrons between the atoms, as in an electride, count as an atom's unless the density has a maximum there.", "The values leave out spin–orbit coupling."], "values": {"mean_charges_e": {"Sc": 1.66, "Pd": -0.55, "Au": -0.84}, "mean_basin_volumes_Å3": {"Sc": 10.2, "Pd": 17.9, "Au": 21.9}}, "structure": {"cell": {"a": 9.214, "b": 3.929, "c": 6.546, "beta": 96.75}, "sites": [["Sc", "4i", 0.4196, 0, 0.2585], ["Pd", "2a", 0, 0, 0], ["Pd", "4i", 0.2861, 0, 0.8604], ["Au", "4i", 0.1371, 0, 0.4209]], "relaxed_in": "r²SCAN", "starting_structure": "a calculated one from the Alexandria database"}, "ground_state": {"method": "r²SCAN", "program": "our DFT code", "energy_above_hull_meV_per_atom": 43, "magnetic_order": "none"}, "run_times": {"this_property": ["Our DFT code, r²SCAN single point with Bader charges (7 atoms, 784 k-points): 12 s on 16 vCPUs (AMD EPYC)."]}}